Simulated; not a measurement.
{"formula": "Mg2InVO6", "space_group": "R3", "property": "band gap", "method": {"name": "HSE06, without phonons or spin–orbit coupling, but for the values that name the coupling", "program": "dft", "known_error": "In our tests on 25 oxides of early transition metals to which it gave 2 to 4 eV, HSE06 missed the measured gap, mostly an edge of absorption, by 0.4 eV on average, and was usually too wide."}, "notes": ["HSE06's band edges were sought on its k-mesh, at points where the ground state's bands lie at or near their edges, and where its own levels pointed to a narrower gap. So a place that symmetry doesn't fix is usually taken from those bands, and is only rough.", "Coordinates of k are in the reciprocal axes of the conventional cell."], "structure": {"cell": {"a": 5.16, "c": 13.819}, "sites": [["Mg", "3a", 0, 0, 0], ["Mg", "3a", 0, 0, 0.4955], ["In", "3a", 0, 0, 0.7158], ["V", "3a", 0, 0, 0.2069], ["O", "9b", 0.0104, 0.3711, 0.9304], ["O", "9b", 0.0117, 0.7209, 0.1054]], "relaxed_in": "r²SCAN", "starting_structure": "a calculated one from the Alexandria database"}, "values": {"band_gap_eV": 3.29, "gap_type": "indirect", "valence_top_at": "near k = (0, 0, 0.71)", "conduction_bottom_at": "zone-boundary point k = (0, 0, 1.5)", "least_direct_gap_eV": 3.34, "least_direct_gap_at": "near k = (0, 0, 1.29)", "band_gap_with_spin_orbit_eV": 3.28}, "ground_state": {"method": "r²SCAN", "program": "dft", "energy_above_hull_meV_per_atom": 102, "band_gap_eV": 2.19, "magnetic_order": "none"}, "notes_on_the_results": {"notes": ["The gap with spin–orbit coupling is HSE06's, less the 0.01 eV that the coupling takes from the gap in r²SCAN on this structure."]}, "run_times": {"this_property": ["HSE06 single point with band energies (10 atoms, 98 k-points, bands at 5 k-points): 22 s on 16 vCPUs (AMD EPYC).", "r²SCAN+SOC single point with band energies (10 atoms, 98 k-points, with a search for the band edges over many further k-points): 14 s on 16 vCPUs (AMD EPYC).", "Together these used 9.6 vCPU-minutes.", "Of these, the runs added for a study of the band edges with spin–orbit coupling (methods run: r²SCAN+SOC) used 3.7 vCPU-minutes.", "A calculation may also rest on runs that weren't added for it."]}}